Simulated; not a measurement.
{"material": "Pm-3m SrMg(100) on Fm-3m TaC(100)", "family": "joints between two conductors", "design": {"substrate": "TaC", "film": "SrMg", "fit": 1}, "method": "One abrupt interface between two stoichiometric slabs in vacuum, at 0 K, with the film strained to the substrate. Each crystal was relaxed beforehand in r²SCAN+rVV10 in VASP. The learned potential PET-MAD ranked its faces and endings, and with D3 chose the arrangement, and but for a ferromagnet set the film's thinning and inner displacements and each slab's far face, which DFT holds as they are. r²SCAN+rVV10 in our DFT code (PAW, 480 eV, dipole correction) relaxed up to 6 Å on each side of the interface, and the same atoms of each slab alone, for up to three pairs of endings. The values are those of the pair with the highest work of separation less what its two cuts cost in the potential.", "check_against_measurements": {"summary": "The works were compared with published values for 30 pairs. The 6 pairs of solid elements, whose values rest on estimated surface energies, were 0.27 J/m² off (root mean square), but the 24 of a metal on a carbide, nitride or boride, mostly measured as liquid drops and then raised by 28% (the median by which the solid metals' calculated surface energies exceed their liquids' measured surface tensions), were 1.3 J/m² too high on average, and their differences hardly beat predicting none (1.15 against 1.26 J/m²). The work functions of 41 faces, nearly all of elements, were 0.31 eV off, and 0.11 eV too low on average. Works between other compounds, and the distance, are unchecked. About a fifth of the library was added after this comparison: most of its magnets, ordered alloys and semimetals, every crystal of over 24 atoms, and those with Pr, Nd or a noble gas.", "properties": {"work of separation": {"bar": "missed, with an error in a change of 1.18 J/m², against a bar of 0.45 and 1.44 for predicting no change", "least_change_taken_as_resolved": "1.45 J/m²"}, "contact potential": {"bar": "missed, with an error in a change of 0.41 eV, against a bar of 0.30 and 0.82 for predicting no change", "least_change_taken_as_resolved": "0.45 eV"}}}, "warnings": ["Nothing tests whether the two crystals would react, or whether this interface could be grown. Other faces, endings or oxygen contents can give very different values."], "caution": "Some of these results are doubtful; see the notes after them.", "substrate": {"formula": "TaC", "space_group": "Fm-3m", "lattice_lengths_A": [4.455, 4.455, 4.455], "face": "(100)", "cells_in_the_ending": 1, "outer_planes_before_relaxing": "TaC, TaC at 2.2 Å", "bare_work_function_eV": 3.71}, "film": {"formula": "SrMg", "space_group": "Pm-3m", "lattice_lengths_A": [4.179, 4.179, 4.179], "face": "(100)", "cells_in_the_ending": 1, "outer_planes_before_relaxing": "Mg, Sr at 2.1 Å", "bare_work_function_eV": 2.97}, "fit": "5 cells of SrMg(100) on 9 of TaC(100), with [02-1] along [011], in 89.3 Å² and 138 atoms; the film is strained by +1.1% and +1.1% in the plane and −1.6% along its normal", "values": {"work_of_separation_J_per_m2": 1.75, "shortest_distance_across_A": 2.12, "contact_potential_eV": -0.74}, "standard_errors": {}, "definitions": {"work_of_separation_J_per_m2": "The energy to part the interface into two relaxed slabs, with the film still strained.", "shortest_distance_across_A": "The shortest distance between an atom of the substrate and one of the film.", "contact_potential_eV": "The film's work function less the substrate's, on the bare faces that join."}, "search": ["the learned potential PET-MAD, with D3's dispersion, relaxed 32 placings of 2 pairs of endings, and has a work of separation of 1.69 J/m² for this one", "TaC ends, before relaxing and in one cell of its face, in TaC, TaC at 2.2 Å", "SrMg ends, before relaxing and in one cell of its face, in Mg, Sr at 2.1 Å"], "other_endings": ["in the same DFT with SrMg ending in Sr, Mg at 2.1 Å, which ranks 0.52 J/m² behind: contact potential −0.91 eV and work of separation 1.22 J/m²"], "bonding": "shortest distance across 2.12 Å (Mg–C, the film's atom first); contacts within 1.17 times their covalent radii and 0.7 Å of both atoms' shortest: Mg–C 5.6 per nm² at 2.12–2.24 Å, Sr–C 4.5 per nm² at 2.78–3.03 Å", "structure": {"cell_A": [[9.451, 0.0, 0.0], [0.0, 9.451, 0.0], [0.0, 0.0, 38.4]], "symbols": "Ta C Ta C Ta C Ta C Ta C Ta C Ta C Ta C Ta C Ta C Ta C Ta C Ta C Ta C Ta C Ta C Ta C Ta C Ta C Ta C Ta C Ta C Ta C Ta C Ta C Ta C Ta C Ta C Ta C Ta C Ta C Ta C Ta C Ta C Ta C Ta C Ta C Ta C Ta C Ta C Ta C Ta C Ta C Ta C Ta C Ta C Ta C Ta C Ta C Ta C Ta C Ta C Ta C Ta C Sr Mg Sr Mg Sr Mg Sr Mg Sr Mg Sr Mg Sr Mg Sr Mg Sr Mg Sr Mg Sr Mg Sr Mg Sr Mg Sr Mg Sr Mg", "substrate_atoms": 108, "positions_from_the_learned_potential_A": [[1.58, 1.58, 7.88], [0.0, 3.15, 7.66], [0.0, 9.45, 10.02], [1.58, 1.58, 9.94], [1.58, 1.58, 12.19], [3.15, -0.0, 12.19], [9.45, 9.45, 14.42], [1.58, 1.57, 14.4], [1.57, 1.58, 16.62], [0.0, 9.45, 16.65], [9.43, 9.44, 18.76], [1.57, 1.56, 18.86], [1.58, 4.73, 7.88], [0.0, 6.3, 7.66], [0.0, 3.15, 10.02], [1.58, 4.73, 9.94], [1.58, 4.73, 12.19], [3.15, 3.15, 12.19], [0.0, 3.15, 14.41], [1.58, 4.72, 14.41], [1.58, 4.71, 16.64], [0.0, 3.14, 16.66], [0.01, 3.15, 18.78], [1.58, 4.72, 18.97], [1.58, 7.88, 7.88], [0.0, 0.0, 7.66], [0.0, 6.3, 10.02], [1.58, 7.88, 9.94], [1.58, 7.88, 12.19], [3.15, 6.3, 12.19], [0.0, 6.3, 14.41], [1.57, 7.87, 14.39], [1.57, 7.86, 16.61], [9.45, 6.29, 16.65], [0.0, 6.29, 18.75], [1.58, 7.87, 18.84], [4.73, 1.58, 7.88], [3.15, 3.15, 7.66], [3.15, 9.45, 10.02], [4.73, 1.58, 9.94], [4.73, 1.58, 12.19], [6.3, -0.0, 12.19], [3.15, 9.45, 14.4], [4.73, 1.57, 14.41], [4.74, 1.58, 16.64], [3.15, 9.45, 16.62], [3.16, 0.01, 18.72], [4.72, 1.57, 18.99], [4.73, 4.73, 7.88], [3.15, 6.3, 7.66], [3.15, 3.15, 10.02], [4.73, 4.73, 9.94], [4.73, 4.73, 12.19], [6.3, 3.15, 12.19], [3.15, 3.15, 14.42], [4.73, 4.72, 14.4], [4.72, 4.71, 16.62], [3.15, 3.14, 16.67], [3.16, 3.14, 18.78], [4.74, 4.73, 18.88], [4.73, 7.88, 7.88], [3.15, 0.0, 7.66], [3.15, 6.3, 10.02], [4.73, 7.88, 9.94], [4.73, 7.88, 12.19], [6.3, 6.3, 12.19], [3.15, 6.3, 14.41], [4.73, 7.87, 14.38], [4.74, 7.89, 16.58], [3.16, 6.3, 16.63], [3.14, 6.28, 18.73], [4.72, 7.87, 18.77], [7.88, 1.58, 7.88], [6.3, 3.15, 7.66], [6.3, 9.45, 10.02], [7.88, 1.58, 9.94], [7.88, 1.58, 12.19], [9.45, -0.0, 12.19], [6.3, 9.45, 14.42], [7.88, 1.57, 14.42], [7.87, 1.57, 16.66], [6.31, 0.0, 16.67], [6.3, 0.01, 18.78], [7.88, 1.57, 19.0], [7.88, 4.73, 7.88], [6.3, 6.3, 7.66], [6.3, 3.15, 10.02], [7.88, 4.73, 9.94], [7.88, 4.73, 12.19], [9.45, 3.15, 12.19], [6.3, 3.15, 14.41], [7.88, 4.72, 14.4], [7.89, 4.71, 16.62], [6.3, 3.15, 16.66], [6.29, 3.14, 18.77], [7.88, 4.72, 18.84], [7.88, 7.88, 7.88], [6.3, 0.0, 7.66], [6.3, 6.3, 10.02], [7.88, 7.88, 9.94], [7.88, 7.88, 12.19], [9.45, 6.3, 12.19], [6.3, 6.3, 14.4], [7.88, 7.87, 14.41], [7.87, 7.88, 16.63], [6.3, 6.29, 16.62], [6.32, 6.31, 18.72], [7.87, 7.87, 18.97], [4.62, 1.07, 30.74], [3.67, 7.69, 28.69], [4.62, 1.08, 26.65], [0.76, 8.99, 23.43], [4.58, 1.61, 21.91], [1.68, 7.93, 20.98], [6.51, 6.74, 30.74], [5.56, 3.91, 28.69], [6.51, 6.75, 26.65], [6.19, 4.39, 23.89], [3.86, 7.5, 23.98], [4.96, 4.94, 21.07], [0.84, 8.63, 30.74], [9.34, 5.8, 28.69], [0.84, 8.64, 26.65], [9.24, 5.86, 24.46], [7.7, 7.7, 21.74], [7.88, 4.71, 20.99], [2.73, 4.85, 30.74], [1.78, 2.02, 28.69], [2.73, 4.86, 26.65], [1.69, 2.14, 24.37], [1.72, 4.7, 21.79], [1.55, 1.41, 21.02], [8.4, 2.96, 30.74], [7.45, 0.13, 28.69], [8.4, 2.97, 26.65], [7.37, 0.07, 24.76], [7.97, 1.73, 21.8], [4.63, 7.9, 20.88]], "relaxed_positions_A": [[1.58, 1.58, 7.88], [0.0, 3.15, 7.66], [0.0, 9.45, 10.02], [1.58, 1.58, 9.94], [1.58, 1.58, 12.19], [3.15, 0.0, 12.19], [9.44, 9.44, 14.43], [1.57, 1.57, 14.39], [1.58, 1.63, 16.61], [0.02, 9.46, 16.65], [9.43, 9.45, 18.75], [1.57, 1.56, 18.86], [1.58, 4.73, 7.88], [0.0, 6.3, 7.66], [0.0, 3.15, 10.02], [1.58, 4.73, 9.94], [1.58, 4.73, 12.19], [3.15, 3.15, 12.19], [0.02, 3.16, 14.43], [1.57, 4.73, 14.39], [1.58, 4.72, 16.6], [-0.02, 3.14, 16.65], [0.0, 3.15, 18.76], [1.58, 4.73, 18.99], [1.58, 7.88, 7.88], [0.0, 0.0, 7.66], [0.0, 6.3, 10.02], [1.58, 7.88, 9.94], [1.58, 7.88, 12.19], [3.15, 6.3, 12.19], [-0.01, 6.3, 14.43], [1.58, 7.88, 14.39], [1.55, 7.83, 16.61], [9.44, 6.3, 16.65], [0.0, 6.3, 18.76], [1.58, 7.89, 18.86], [4.73, 1.58, 7.88], [3.15, 3.15, 7.66], [3.15, 9.45, 10.02], [4.73, 1.58, 9.94], [4.73, 1.58, 12.19], [6.3, 0.0, 12.19], [3.16, 9.46, 14.43], [4.73, 1.58, 14.39], [4.75, 1.57, 16.6], [3.13, 9.45, 16.63], [3.16, 0.03, 18.71], [4.72, 1.58, 19.01], [4.73, 4.73, 7.88], [3.15, 6.3, 7.66], [3.15, 3.15, 10.02], [4.73, 4.73, 9.94], [4.73, 4.73, 12.19], [6.3, 3.15, 12.19], [3.15, 3.15, 14.43], [4.74, 4.73, 14.39], [4.67, 4.71, 16.61], [3.16, 3.14, 16.67], [3.17, 3.15, 18.78], [4.74, 4.73, 18.91], [4.73, 7.88, 7.88], [3.15, 0.0, 7.66], [3.15, 6.3, 10.02], [4.73, 7.88, 9.94], [4.73, 7.88, 12.19], [6.3, 6.3, 12.19], [3.15, 6.29, 14.43], [4.72, 7.87, 14.38], [4.76, 7.9, 16.6], [3.16, 6.32, 16.63], [3.14, 6.28, 18.72], [4.72, 7.87, 18.81], [7.88, 1.58, 7.88], [6.3, 3.15, 7.66], [6.3, 9.45, 10.02], [7.88, 1.58, 9.94], [7.88, 1.58, 12.19], [9.45, 0.0, 12.19], [6.3, 9.44, 14.44], [7.88, 1.58, 14.39], [7.85, 1.54, 16.62], [6.3, 0.01, 16.66], [6.3, 0.02, 18.78], [7.88, 1.58, 18.99], [7.88, 4.73, 7.88], [6.3, 6.3, 7.66], [6.3, 3.15, 10.02], [7.88, 4.73, 9.94], [7.88, 4.73, 12.19], [9.45, 3.15, 12.19], [6.29, 3.14, 14.44], [7.87, 4.72, 14.39], [7.92, 4.73, 16.62], [6.31, 3.17, 16.65], [6.29, 3.13, 18.75], [7.87, 4.73, 18.85], [7.88, 7.88, 7.88], [6.3, 0.0, 7.66], [6.3, 6.3, 10.02], [7.88, 7.88, 9.94], [7.88, 7.88, 12.19], [9.45, 6.3, 12.19], [6.31, 6.31, 14.43], [7.88, 7.88, 14.39], [7.86, 7.9, 16.6], [6.3, 6.28, 16.63], [6.31, 6.3, 18.72], [7.88, 7.87, 18.99], [4.6, 1.06, 30.87], [3.66, 7.68, 28.82], [4.6, 1.07, 26.78], [0.81, 9.1, 23.51], [4.51, 1.59, 22.03], [1.67, 7.96, 21.01], [6.49, 6.73, 30.87], [5.55, 3.9, 28.82], [6.49, 6.74, 26.78], [6.2, 4.36, 23.95], [3.88, 7.44, 24.03], [4.98, 4.89, 21.13], [0.82, 8.62, 30.87], [9.33, 5.79, 28.82], [0.82, 8.63, 26.78], [9.19, 5.82, 24.55], [7.75, 7.67, 21.8], [7.91, 4.66, 21.02], [2.71, 4.84, 30.87], [1.77, 2.01, 28.82], [2.71, 4.85, 26.78], [1.73, 2.25, 24.46], [1.7, 4.73, 21.81], [1.51, 1.49, 21.04], [8.38, 2.95, 30.87], [7.44, 0.12, 28.82], [8.38, 2.96, 26.78], [7.33, 0.05, 24.81], [7.92, 1.67, 21.77], [4.65, 7.88, 20.93]], "largest_force_eV_per_A": 0.063}, "notes_on_the_results": {"known_limit": "Where a line on other endings gives only their values, their warnings weren't printed. Such an ending may have a field, charge in its bands, next to no gap or rearranged atoms, as about half of those in a test of junctions did. ", "warnings": ["The interface has rearranged, moving an atom of Mg in SrMg by 3.4 Å. The work includes that, and another search could end elsewhere."]}, "run_times": ["structure search with the learned potential PET-MAD and D3 (138 atoms): 190 s on 16 vCPUs (AMD EPYC).", "r²SCAN+rVV10 relaxation of a slab in our DFT code, 3 runs (108 to 138 atoms): 92 to 485 s each on 16 vCPUs (AMD EPYC, Intel Xeon).", "r²SCAN+rVV10 single point of a slab in our DFT code, 3 runs (108 to 138 atoms): 107 to 386 s each on 16 vCPUs (AMD EPYC, Intel Xeon).", "r²SCAN+rVV10 relaxation of a slab in our DFT code, 2 runs (30 atoms): 57 to 66 s each on 16 vCPUs (AMD EPYC).", "r²SCAN+rVV10 single point of a slab in our DFT code, 2 runs (30 atoms): 60 to 62 s each on 16 vCPUs (AMD EPYC)."]}